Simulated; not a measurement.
{"formula": "InAl4Sb5", "space_group": "Imm2", "property": "point defect", "of": {"defect": "In on Al's site", "site": ["Al", "4d", 0, 0.2021, 0.0005]}, "method": {"name": "HSE06 supercell at one k-point, with the atoms held where r²SCAN+rVV10 left them after a search in PBEsol, and corrected for its size", "program": "VASP 6.6.1, with our DFT code for the band gap and the permittivities, and pydefect 0.10.1 for the correction", "known_error": "This sort of defect wasn't checked systematically, but donors' levels deeper than 0.1 eV were 0.3 eV from measured ones on average, and anion vacancies' 0.5 eV."}, "notes": ["An electron that might trap itself beside it wasn't sought. Only the nearest neighbours are listed, so longer bonds may be left out.", "The remaining notes are on the crystal's structure and ground state.", "The gap in r²SCAN+rVV10 is typically 20 to 30% too narrow, by our tests.", "With spin–orbit coupling a gap in r²SCAN+rVV10 is usually too narrow, so it needn't be nearer the real one than the gap without."], "values": {"host_band_gap_eV": 1.6, "stable_charges": [0], "transition_levels": []}, "structure": {"cell": {"a": 4.401, "b": 22.021, "c": 6.23}, "sites": [["In", "2a", 0, 0, 0], ["Al", "4d", 0, 0.2021, 0.0005], ["Al", "4d", 0, 0.3975, 0.9989], ["Sb", "2b", 0, 0.5, 0.2244], ["Sb", "4d", 0, 0.1053, 0.2564], ["Sb", "4d", 0, 0.3, 0.2548]], "relaxed_in": "r²SCAN+rVV10", "starting_structure": "a calculated one, made by putting other elements into a structure from the Materials Project or the Crystallography Open Database and relaxing it with the learned potential PET-OMat"}, "ground_state": {"method": "r²SCAN+rVV10", "program": "our DFT code", "energy_above_hull_meV_per_atom": 3, "magnetic_order": "none"}, "notes_on_the_results": {"notes": ["Charges from +2 to −2 were calculated, in a supercell of 50 atoms whose images lie 10.8 Å apart. There, at one mean-value k-point, away from Γ, VASP relaxed 14 defect structures with PBEsol, and then, with r²SCAN+rVV10, the best at each charge that the defect held. A relaxation stops, often at its first step in the second functional, once it is predicted to gain under 4 meV more in the first or 8 meV in the second, and that gain is counted. One that runs out of steps may have up to 50 meV left. The size correction (after Kumagai and Oba) uses a static permittivity of 12.3. Of two sites it is on the one that is lowest at a charge of 0, by 0.03 eV in PBEsol. Its other charges were started only there, and on another site its levels may differ.", "VASP then ran HSE06 on one of the defect's structures and on the perfect cell, with the atoms held. Those are the states that were stable in r²SCAN or might become so, and the hybrid hasn't tested any other charge. The valence-band top is the perfect cell's highest level, moved by r²SCAN's step from its k-point to the true top, and the gap of 1.6 eV is HSE06's by our DFT code. These values leave out spin–orbit coupling, which narrows the ground state's gap by 0.18 eV.", "The defect is neutral at every Fermi level, with no level found in the gap. No positive state was found to be stable in the gap. No negative state was found to be stable in the gap.", "Counting from the valence-band top, the study from r²SCAN+rVV10's energies, in the same gap, has no level in the gap.", "At a charge of 0, it has 4 Sb at 2.80 Å, where Al had 4 Sb at 2.68 Å."]}, "run_times": {"this_property": ["Our DFT code, r²SCAN single point, 2 runs (10 atoms): 10 s (25 k-points) and 25 s (120 k-points) on 4 vCPUs (Intel Xeon).", "Our DFT code, r²SCAN single point with band energies, 5 runs (10 atoms): from 6 s (25 k-points, bands at 7 k-points) to 62 s (25 k-points, bands at 63 k-points) on 4 vCPUs, summing to 1.8 min.", "Our DFT code, HSE06 single point with band energies (10 atoms, 64 k-points, bands at 3 k-points): 3.0 min on 16 vCPUs (AMD EPYC).", "Our DFT code, r²SCAN DFPT Γ-point phonons, permittivity and Born charges with their ground state (10 atoms, 80 k-points, 280-point k-mesh for the density and further k-points of its own for the field's response): 2.2 min on 16 vCPUs (AMD EPYC).", "pydefect, finite-size charge corrections, 12 runs: 2 to 3 s each on 4 vCPUs (AMD EPYC), summing to 30 s.", "Its runs, timed or not, include those on the perfect crystal, and the semilocal search for the defect's structures."]}}